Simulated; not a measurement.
{"formula": "Na4BaP2", "space_group": "R-3m", "property": "orbital make-up of the electronic states", "method": {"name": "r²SCAN+rVV10, with Löwdin's projections of the states", "program": "our DFT code", "known_error": "In our tests on 61 crystals, our DFT code and VASP agreed within 0.05 eV on a centre and 1 point on a share nine times in ten, but another choice of orbitals often changes a share by 10 to 60% of itself, and typically moves a centre by 0.1 eV, or by 0.3 for an early metal's d and 0.7 for a metal's p."}, "notes": ["Our DFT code projects the states on free atoms' orbitals, made orthogonal by Löwdin's method, and our own script averages over energy, so counts and shares are approximate.", "A shell's centre is the mean energy of the middle 80% of its filled states, over all its element's atoms, and its marks are the means around their 10% and 90% points. Its count includes its share of the bonds, so a formally empty shell has one too.", "Energies are from the valence-band top, and states are counted down to −17 eV. A shell may have gaps between its marks, so its centre is a mean and needn't be a level. Weight in a distant band can pull a mark far out, and the centre too.", "The shares of the highest filled and the lowest empty state are means over any states that are degenerate with them. Those within 0.3 eV can differ, since a flatter band nearby can outweigh that state.", "The empty d shell of Ba is projected on for the shares, and not for the counts.", "The d shell of Ba is wide enough to take in part of the neighbours' states, so its weight in the filled states can be too high.", "These states are calculated without spin–orbit coupling, which would split Ba 5p.", "The remaining notes are on the crystal's structure and ground state.", "The gap in r²SCAN+rVV10 is typically 20 to 30% too narrow, by our tests."], "caution": "Some of these results are doubtful; see the notes after them.", "structure": {"cell": {"a": 4.869, "c": 25.548}, "sites": [["Na", "6c", 0, 0, 0.1384], ["Na", "6c", 0, 0, 0.4193], ["Ba", "3a", 0, 0, 0], ["P", "6c", 0, 0, 0.2528]], "relaxed_in": "r²SCAN+rVV10", "starting_structure": "a calculated one, made by putting other elements into a structure from the Materials Project or the Crystallography Open Database and relaxing it with the learned potential PET-OMat"}, "values": {"filled_shells": {"Ba 5p": {"electrons_per_atom": 6.0, "centre_eV": -13.14, "lower_mark_eV": -13.2, "upper_mark_eV": -13.0}, "P 3p": {"electrons_per_atom": 4.8, "centre_eV": -0.88, "lower_mark_eV": -1.8, "upper_mark_eV": -0.3}}, "shares_within_0.3_eV_of_the_valence_band_top_percent": {"P 3p": 92, "Ba 5d": 3, "the rest": 5}, "shares_within_0.3_eV_of_the_conduction_band_bottom_percent": {"Ba 5d": 13, "P 3p": 11, "the rest": 77}, "shares_of_the_highest_filled_state_percent": {"P 3p": 96, "the rest": 4}, "shares_of_the_lowest_empty_state_percent": {"Ba 5d": 7, "P 3p": 3, "the rest": 90}}, "ground_state": {"method": "r²SCAN+rVV10", "program": "our DFT code", "energy_above_hull_meV_per_atom": 19, "magnetic_order": "none"}, "notes_on_the_results": {"notes": ["The highest energy at which Ba 5p holds most of the states is −12.96 eV, and the next band begins 4.20 eV above that.", "The rest of the states lies in shells that aren't named, such as most elements' outer s, or in no orbital, as between the atoms. At the conduction-band bottom it is so large that the named shells are a poor description. Most metals' empty p shells aren't projected on, so their neighbours' counts and shares take in part of that weight."]}, "run_times": {"this_property": ["Our DFT code, r²SCAN+rVV10 single point with density of states, 2 runs (7 atoms, 6×6×6 k-mesh, 13×13×13 k-mesh for the density of states): 14 to 17 s each on 16 vCPUs (Intel Xeon).", "Of these, the runs added for the analysis of the shells (methods run: r²SCAN+rVV10) used 3.7 vCPU-minutes.", "Of these, the runs added for the analysis of the band edges (methods run: r²SCAN+rVV10) used 4.5 vCPU-minutes.", "A calculation may also rest on runs that weren't added for it."]}}